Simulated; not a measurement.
{"formula": "PaIrAl5", "space_group": "P4/mmm", "property": "plasma frequency and Fermi velocity", "method": {"name": "r²SCAN", "program": "The DFT code and BoltzTraP2 26.3.1", "known_error": "In our tests on 28 metals, its plasma frequencies missed the measured ones by 13% in the median and were mostly too high, most of all in the magnets Fe and FeSn, at 1.7 and 2.6 times the measured."}, "notes": ["BoltzTraP2 interpolated the bands from 952 irreducible k-points. The sums over the Fermi surface are at 300 K, without spin–orbit coupling. The plasma frequency is Drude's, unscreened. All electrons are taken to have one mean free path λ, which isn't calculated. Correlations that make electrons heavier are left out.", "In reality an actinide's 5f bands are much changed by spin–orbit coupling and by correlation, which are left out, so these figures are only a rough guide wherever those bands reach the Fermi level.", "The remaining notes are on the crystal's structure and ground state.", "Few compounds of Pa have been made, so a missing competing phase is likelier than usual.", "DFT can miss strong correlation in the 5f bands of protactinium, so the real states at the Fermi level may be quite different."], "structure": {"cell": {"a": 4.301, "c": 6.914}, "sites": [["Pa", "1a", 0, 0, 0], ["Ir", "1b", 0, 0, 0.5], ["Al", "1c", 0.5, 0.5, 0], ["Al", "4i", 0, 0.5, 0.3054]], "relaxed_in": "r²SCAN", "starting_structure": "a calculated one from the Alexandria database"}, "values": {"plasma_frequency_eV": 3.9, "rms_fermi_velocity_1e5_m_per_s": 3.97, "resistivity_times_mean_free_path_1e-16_ohm_m2": 14.0, "lowest_plasma_frequency_eV": 2.05, "highest_plasma_frequency_eV": 4.55, "resistivity_times_mean_free_path_along_best_axis_1e-16_ohm_m2": 10.7, "resistivity_times_mean_free_path_along_worst_axis_1e-16_ohm_m2": 36.7}, "ground_state": {"method": "r²SCAN", "program": "dft", "energy_above_hull_meV_per_atom": 0, "magnetic_order": "none"}, "notes_on_the_results": {"notes": ["The plasma frequency is 4.55 eV in the ab plane and 2.05 along c, with a root mean square of 3.90. On their own k-mesh, these sums have 0.67 states per eV and atom at the Fermi level.", "The resistivity times λ is 10.7 × 10⁻¹⁶ Ω m² in the ab plane and 36.7 along c, with a harmonic mean of 14.0."]}, "run_times": {"this_property": ["r²SCAN single point with band energies, 2 runs (7 atoms, 384 k-points): 11 s (bands at 72 k-points) and 13 s (bands at 165 k-points) on 4 vCPUs (Intel Xeon).", "r²SCAN single point with band energies, 5 runs (7 atoms, 384 k-points): from 6 s (bands at 320 k-points) to 12 s (bands at 952 k-points) on 16 vCPUs (Intel Xeon), summing to 43 s.", "BoltzTraP2, band interpolation and Boltzmann transport, 4 runs (7 atoms, 5 bands): from 5 s (72 irreducible k-points) to 8 s (952 irreducible k-points) on 4 vCPUs (Intel Xeon), summing to 25 s.", "Together these used 15 vCPU-minutes."]}}